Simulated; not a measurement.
{"formula": "SiC", "space_group": "P6_3mc", "property": "a dopant's or impurity's charge states, levels and formation energy", "of": {"defect": "Ta on Si's site", "site": ["Si", "2a", 0, 0, 0]}, "series": ["Guests on Si's site in SiC (P6_3mc)", "Ta on Si's site in different crystals"], "results": {"r²SCAN": {"method": {"name": "r²SCAN supercell at one k-point, searched from several starting structures in PBEsol, corrected for its size, and set against HSE06's band edges, with the energies of the states that are stable or nearly so from a larger supercell of 184 atoms", "program": "VASP 6.6.1 for the supercells and the alignment of the band edges, and our DFT code for the host's permittivities, gap in HSE06 and competing phases, with our own scripts for the search, the relaxations and the size correction", "known_error": "As it's run here, against 33 measured levels of 4d and 5d metals on a site (21 in Si or Ge), this method was 0.18 eV off on average, or 14% of the gap (35% at worst), and mostly too high, where guessing mid-gap is 26% off. Any that it didn't find in the gap (5) count as at its edge. That passed our mark. The tests of the method as it's run here weren't blind: the calculation, and our rules for which values count, were refined after results on those cases had been seen, though nothing was fitted to them. Formation energies were checked only for 8 interstitial 3d metals in Si, and were 0.43 eV (16%) from measured ones on average, and mostly too low.", "formation_energies": "They are VASP's, all lowered by 0.04 eV, which is our DFT code's difference from it on single points at a charge of +1, each with its own elements. That is because VASP's PAW files here are lighter."}, "values": {"host_band_gap_in_HSE06_eV": 3.14, "stable_charges": [1, 0], "further_charges_may_be_stable": true, "transition_levels": [{"charges": "+1/0", "rests_on": "the carrier's orbital in the distorted cell without it, which avoids self-interaction", "above_valence_band_eV": 2.34, "below_conduction_band_eV": 0.8, "kind": "electron localised at the defect"}], "formation_energy_with_fermi_level_at_valence_band_top_eV": {"+1": 1.47, "0": 3.81, "-1": 7.33}, "formation_energy_with_fermi_level_in_mid_gap_eV": 3.04, "growth_for_these_energies": {"favours_the_defect": "most", "chemical_potentials_from_elements_at_0_K_eV": {"Ta": -1.35, "Si": -0.59}, "in_equilibrium_with": ["solid TaC from the Materials Project"]}, "unpaired_electrons": {"+1": 0, "0": 1}, "capture_of_a_carrier": {"charge_before": 0, "captures": "hole", "zero_phonon_line_eV": 2.34, "relaxation_energy_eV": 0.34, "mean_phonon_energy_meV": 80, "huang_rhys_factor": 4.2, "classical_barrier_to_nonradiative_capture_eV": 2.94, "emission_peak_if_radiative_eV": 2.0, "emission_width_at_300_K_eV": 0.41}}, "bader_charges": {"method": "Bader's partition of r²SCAN's density in our DFT code, on VASP's structures and spins, in units of e. They are usually much smaller than formal charges.", "by_the_cell's_charge": {"+1": {"guest": 2.18, "atom_that_it_replaces": 2.9, "nearest_neighbours": [{"element": "C", "count": 4, "mean_charge": -2.58, "in_the_perfect_crystal": -2.89}]}}}, "second_code": {"method": "Our DFT code repeated the stable states in r²SCAN as single points on VASP's structures and spins, with its own PAW files and its own energies of the elements. It then searched each for a lower electronic state, with the spin free and the atoms held. The structures, the band edges, any change in a larger supercell and any hydrogen-like estimate are taken from the first calculation, so those aren't checked. For a localised carrier only the closed shell at its structure was repeated, since its energy is taken from that.", "levels_above_valence_band": {"(+1/0)": {"VASP_eV": 2.34, "dft_eV": 2.36, "difference_as_percent_of_the_gap": 0.5}}, "formation_energy_from_the_elements_in_mid_gap": {"VASP_eV": 2.32, "dft_eV": 2.28, "difference_as_percent": -1.8}, "search_by_charge": {"+1": "It found no state more than 0.05 eV lower."}}}, "HSE06": {"method": {"name": "HSE06 supercell at one k-point, with the atoms relaxed from where r²SCAN left them after a search in PBEsol, and corrected for its size, with r²SCAN's changes of energy in a larger supercell of 184 atoms", "program": "Our DFT code, after the semilocal runs in VASP 6.6.1, with our own scripts for the search, the relaxations and the size correction", "known_error": "As it's run here, against 33 measured levels of 4d and 5d metals on a site (21 in Si or Ge), this method was 0.12 eV off on average, or 10% of the gap (32% at worst), and mostly too high, where guessing mid-gap is 26% off. Any that it didn't find in the gap (6) count as at its edge. That passed our mark. The tests of the method as it's run here weren't blind: the calculation, and our rules for which values count, were refined after results on those cases had been seen, though nothing was fitted to them."}, "values": {"host_band_gap_eV": 3.14, "stable_charges": [1, 0, -1], "further_charges_may_be_stable": true, "transition_levels": [{"charges": "+1/0", "above_valence_band_eV": 2.51, "below_conduction_band_eV": 0.63}, {"charges": "0/-1", "above_valence_band_eV": 3.11, "below_conduction_band_eV": 0.03}], "capture_of_a_carrier": {"charge_before": 0, "captures": "hole", "zero_phonon_line_eV": 2.51, "relaxation_energy_eV": 0.4, "mean_phonon_energy_meV": 83, "huang_rhys_factor": 4.8, "classical_barrier_to_nonradiative_capture_eV": 2.82, "emission_peak_if_radiative_eV": 2.11, "emission_width_at_300_K_eV": 0.45}}}, "DD-RSH-CAM": {"method": {"name": "DD-RSH-CAM supercell at one k-point, with the atoms relaxed from where r²SCAN left them after a search in PBEsol, and corrected for its size, with r²SCAN's changes of energy in a larger supercell of 184 atoms", "program": "Our DFT code, after the semilocal runs in VASP 6.6.1, with our own scripts for the search, the relaxations and the size correction", "known_error": "As it's run here, against 31 measured levels of 4d and 5d metals on a site (21 in Si or Ge), this method was 0.17 eV off on average, or 13% of the gap (32% at worst), and mostly too high, where guessing mid-gap is 25% off. Any that it didn't find in the gap (6) count as at its edge. That passed our mark. It gave no value for 2 more. The tests of the method as it's run here weren't blind: the calculation, and our rules for which values count, were refined after results on those cases had been seen, though nothing was fitted to them."}, "values": {"host_band_gap_eV": 3.34, "stable_charges": [1, 0, -1], "further_charges_may_be_stable": true, "transition_levels": [{"charges": "+1/0", "above_valence_band_eV": 2.63, "below_conduction_band_eV": 0.71}, {"charges": "0/-1", "above_valence_band_eV": 3.21, "below_conduction_band_eV": 0.13}], "capture_of_a_carrier": {"charge_before": 0, "captures": "hole", "zero_phonon_line_eV": 2.63, "relaxation_energy_eV": 0.39, "mean_phonon_energy_meV": 83, "huang_rhys_factor": 4.7, "classical_barrier_to_nonradiative_capture_eV": 3.21, "emission_peak_if_radiative_eV": 2.24, "emission_width_at_300_K_eV": 0.44}}}}, "agreement": "The functionals r²SCAN, HSE06 and DD-RSH-CAM agree that this defect can turn positive (a donor level), but not on whether it can also turn negative (an acceptor level): in r²SCAN it is stable at a charge of +1 and 0; in HSE06 and DD-RSH-CAM at +1, 0 and −1. A level counts here however deep it is, and needn't dope the crystal. Further charges may be stable in each. Of the levels that can be compared, (+1/0) differs most: r²SCAN, HSE06 and DD-RSH-CAM put it 75%, 80% and 79% of the way up their gaps, and differ by 5% of the gap. These results aren't independent: the hybrids start from r²SCAN's structures and spins, or from each other's, and try no other charge, and r²SCAN takes HSE06's band edges.", "formation_energy_from_the_elements_in_mid_gap": {"about": "The guest comes from its element at 0 K, and any atom that it replaces returns to its own, so no compound limits their chemical potentials. The Fermi level is in the middle of HSE06's gap, and each method has its own lowest charge there. The elements have r²SCAN's structures and magnetic orders in each method, but for weak moments and moves worth under 0.05 eV, and any change that r²SCAN found in a larger supercell is added in each. Unless it's noted otherwise, the r²SCAN and rev-vdW-DF2 values are VASP's, shifted by our DFT code's difference from it on single points in r²SCAN. The HSE06 value comes from the same code and supercells as its levels, with no dispersion forces. The rev-vdW-DF2 value comes from single points in VASP on r²SCAN's structures and spins, at each charge within 0.5 eV of the lowest in r²SCAN. HSE06's and rev-vdW-DF2's formation energies haven't been checked against measurements. HSE06's value rests on elemental Ta, and a hybrid is poorly suited to a metal with partly filled d bands.", "r²SCAN": {"program": "VASP, shifted towards our DFT code", "charge": 1, "energy_eV": 2.28}, "HSE06": {"program": "our DFT code", "charge": 1, "energy_eV": 2.46, "by_charge_with_fermi_level_at_valence_band_top_eV": {"+1": 0.89, "0": 3.4, "−1": 6.51}}, "rev-vdW-DF2": {"program": "VASP, shifted towards our DFT code", "charge": 1, "energy_eV": 2.58}, "agreement": {"on_the_sign": "they agree", "spread_eV": 0.3, "spread_as_percent_of_the_mean_size": 12}}, "explaining_quantities": {"about": "These are for the first supercell, and the charges that came out stable, except those whose energy is only an estimate. Each functional relaxes from the last one's structure, and stops once it's predicted to gain under 8 meV more (16 in r²SCAN, after its first step), so distances may be a few hundredths of an Å off its own minimum, or still the last one's. One k-point can split bonds that should be equal, by as much as 6% for a soft centre in a narrow gap, and so a splitting of that size doesn't show a real distortion. A guest's move off its site may be false too. Orbitals are Kohn–Sham ones at the supercell's one k-point, which misses the band edges, and count from that functional's own valence-band top with no correction for the cell's charge, so they aren't transition levels. The nearest atoms needn't all be bonded.", "host_band_edges_on_r²SCAN's_structure_with_the_mean_potentials_aligned": {"r²SCAN": {"valence_band_top_eV": 0.0, "conduction_band_bottom_eV": 2.61}, "HSE06": {"valence_band_top_eV": -0.48, "conduction_band_bottom_eV": 2.66}}, "host_static_permittivity_in_r²SCAN_principal_values": [9.8, 9.8, 10.4], "r²SCAN": {"moments_and_shares": "within VASP's atomic spheres", "nearest_atoms_of_the_replaced_atom_Å": {"C": [1.88, 1.88, 1.88, 1.89]}, "by_charge": {"+1": {"no_atom_moved_in_this_functional": true, "nearest_atoms_Å": {"C": [2.02, 2.02, 2.02, 2.03]}, "guest_off_its_site_Å": 0.06, "largest_move_of_a_host_atom_Å": 0.15, "the_cell's_moment_μB": 0, "highest_filled_orbital": {"eV": -0.26, "percent_on_the_guest": 1}, "lowest_empty_orbital": {"eV": 2.42, "percent_on_the_guest": 70}}, "0": {"nearest_atoms_Å": {"C": [2.03, 2.04, 2.08, 2.11]}, "guest_off_its_site_Å": 0.16, "largest_move_of_a_host_atom_Å": 0.22, "percent_of_the_trapped_carrier_on_the_guest": 74}}}, "HSE06": {"moments_and_shares": "Hirshfeld's and Voronoi's, in our DFT code", "nearest_atoms_of_the_replaced_atom_Å": {"C": [1.88, 1.88, 1.88, 1.89]}, "by_charge": {"+1": {"nearest_atoms_Å": {"C": [2.01, 2.01, 2.01, 2.03]}, "guest_off_its_site_Å": 0.05, "largest_move_of_a_host_atom_Å": 0.15, "the_cell's_moment_μB": 0, "highest_filled_orbital": {"eV": -0.27, "percent_on_the_guest": 1}, "lowest_empty_orbital": {"eV": 3.08, "percent_on_the_guest": 37}}, "0": {"nearest_atoms_Å": {"C": [2.02, 2.02, 2.07, 2.12]}, "guest_off_its_site_Å": 0.17, "largest_move_of_a_host_atom_Å": 0.22, "the_cell's_moment_μB": 1, "moment_on_the_guest_μB": 0.58, "highest_filled_orbital": {"eV": 2.17, "percent_on_the_guest": 47}, "lowest_empty_orbital": {"eV": 3.35, "percent_on_the_guest": 12}}, "-1": {"nearest_atoms_Å": {"C": [2.06, 2.07, 2.07, 2.21]}, "guest_off_its_site_Å": 0.3, "largest_move_of_a_host_atom_Å": 0.27, "the_cell's_moment_μB": 2, "moment_on_the_guest_μB": 1.02, "highest_filled_orbital": {"eV": 2.5, "percent_on_the_guest": 42}, "lowest_empty_orbital": {"eV": 3.44, "percent_on_the_guest": 10}}}}, "DD-RSH-CAM": {"moments_and_shares": "Hirshfeld's and Voronoi's, in our DFT code", "nearest_atoms_of_the_replaced_atom_Å": {"C": [1.88, 1.88, 1.88, 1.89]}, "by_charge": {"+1": {"nearest_atoms_Å": {"C": [2.01, 2.01, 2.01, 2.03]}, "guest_off_its_site_Å": 0.05, "largest_move_of_a_host_atom_Å": 0.15, "the_cell's_moment_μB": 0, "highest_filled_orbital": {"eV": -0.28, "percent_on_the_guest": 1}, "lowest_empty_orbital": {"eV": 3.34, "percent_on_the_guest": 34}}, "0": {"nearest_atoms_Å": {"C": [2.03, 2.03, 2.07, 2.12]}, "guest_off_its_site_Å": 0.17, "largest_move_of_a_host_atom_Å": 0.22, "the_cell's_moment_μB": 1, "moment_on_the_guest_μB": 0.58, "highest_filled_orbital": {"eV": 2.13, "percent_on_the_guest": 47}, "lowest_empty_orbital": {"eV": 3.58, "percent_on_the_guest": 12}}, "-1": {"nearest_atoms_Å": {"C": [2.06, 2.07, 2.07, 2.2]}, "guest_off_its_site_Å": 0.29, "largest_move_of_a_host_atom_Å": 0.27, "the_cell's_moment_μB": 2, "moment_on_the_guest_μB": 1.02, "highest_filled_orbital": {"eV": 2.46, "percent_on_the_guest": 41}, "lowest_empty_orbital": {"eV": 3.67, "percent_on_the_guest": 9}}}}}, "structure": {"host": {"relaxed_in": "r²SCAN", "relaxed_by": "our DFT code", "cell": {"a": 3.078, "c": 10.077}, "sites": [["Si", "2a", 0, 0, 0], ["Si", "2b", "1/3", "2/3", 0.2501], ["C", "2a", 0, 0, 0.1874], ["C", "2b", "1/3", "2/3", 0.4381]], "starting_structure": "a calculated one from the Alexandria database"}, "defect_in_r²SCAN": {"supercell_vectors_Å": [[0.0, 0.0, 10.077], [9.233, 5.331, 0.0], [0.0, 10.662, 0.0]], "the_16_nearest_atoms_from_the_guest_by_charge_Å": {"+1": [["C", -1.66, 0.97, -0.62], ["C", 0.01, -1.92, -0.61], ["C", 1.67, 0.96, -0.61], ["C", 0.0, 0.0, 2.03], ["C", 0.0, 0.0, -3.06], ["Si", -1.57, 0.91, -2.5], ["Si", 0.01, -1.81, -2.5], ["Si", 1.58, 0.91, -2.5], ["Si", -3.12, 0.0, 0.06], ["Si", -1.56, -2.7, 0.06], ["Si", -1.55, 2.72, 0.06], ["Si", 1.58, -2.7, 0.06], ["Si", 1.56, 2.71, 0.06], ["Si", 3.13, -0.01, 0.06], ["Si", -1.56, -0.9, 2.6], ["Si", 0.0, 1.81, 2.6]], "0": [["C", 0.07, -1.96, -0.53], ["C", -1.66, 1.04, -0.54], ["C", 1.73, 1.0, -0.54], ["C", 0.04, 0.02, 2.11], ["C", 0.05, 0.03, -2.94], ["Si", 0.05, -1.8, -2.39], ["Si", -1.53, 0.95, -2.4], ["Si", 1.64, 0.95, -2.39], ["Si", -3.07, 0.04, 0.15], ["Si", -1.5, -2.68, 0.15], ["Si", 1.62, -2.69, 0.15], ["Si", -1.52, 2.75, 0.15], ["Si", 3.16, 0.05, 0.15], ["Si", 1.62, 2.72, 0.15], ["Si", -1.5, -0.86, 2.69], ["Si", 1.59, -0.85, 2.68]]}}}, "notes": {"on all the methods": ["Charges from +1 to −3 were calculated, in a supercell of 96 atoms whose images lie 10.1 Å apart. There, at one mean-value k-point, away from Γ, VASP relaxed 55 defect structures with PBEsol, and then, with r²SCAN, the best at each charge that the defect held. A relaxation stops, often at its first step in the second functional, once it is predicted to gain under 4 meV more in the first or 8 meV in the second (16 after its first step), and that gain is counted. One that runs out of steps may have up to 50 meV left. The size correction (after Kumagai and Oba) uses a static permittivity of 9.8 to 10.4 by axis. Of the structures in PBEsol, 12 began from random distortions on the reported site, at charges of +1, 0 and −1. Where PBEsol left other forms near the best there, the lowest few were relaxed in r²SCAN too. That stage found no clearly lower state that is counted. Each of two sites of Si had its own search through the charges. The numbers here are for the site Si1, on which the defect costs least in r²SCAN, to within 0.05 eV, at a charge of 0.", "The levels on the other site are only for information, and are from r²SCAN's energies in the first supercell, counted from HSE06's valence-band top. On Si2 it costs 0.12 eV more in mid-gap, and has (+1/0) at 2.31 eV.", "Only the nearest neighbours are listed, so longer bonds may be left out.", "An element's sites are numbered in the order in which the structure lists them.", "Every value leaves out spin–orbit coupling, which in r²SCAN hardly changes the host's gap. It is strong in the 5d shell of Ta, so any level or spin that involves that shell is less sure.", "The host was relaxed with its symmetry kept. On a coarser k-mesh that both codes took, VASP's gap with the supercell's PAW files differs from our DFT code's in HSE06 by +0.004 eV (+0.1%), and in DD-RSH-CAM by +0.027 eV (+0.8%).", "DD-RSH-CAM's share of exact exchange comes from the electronic permittivity in r²SCAN, and wasn't made self-consistent. Fitted to the screening in the random-phase approximation on r²SCAN's bands, its inverse range is 1.45 Å⁻¹.", "The search can still miss a lower structure. In 91 settled defects of a random sample, twelve further random starting structures at each charge that they held lowered the least energy at some Fermi level by over 0.1 eV in 11, in r²SCAN's first supercell. The median of those falls was 0.4 eV (17% of the gap), and the largest 1.9 eV. Counting unstable charges too, 27 of 424 states fell by over 0.1 eV. This record's values include no such further random structures.", "To scale any error here, 0.1 eV is 3.2% of this crystal's gap in HSE06. The tests and other runs of ours that the methods' notes cite mostly used earlier builds of the programs."], "on r²SCAN": ["Aligned by the mean electrostatic potential, HSE06's valence-band top lies 0.48 eV below r²SCAN's, and its conduction-band bottom 0.05 eV above r²SCAN's, whose gap is 2.61 eV with the supercell's settings. Unless it is said below, a deep level stays put while those edges move, so its depth changes by that edge's shift.", "With r²SCAN, VASP also relaxed the states that are stable or nearly so in a larger supercell, of 184 atoms whose images lie 13.0 Å apart, and corrected them likewise. That changed their energies by −0.06 eV at +1, −0.05 eV at 0 and −0.04 eV at 0 with the electron trapped. The results include those changes, while the structures and the relaxation that follows a capture are the first cell's. Any other charge takes the change of the nearest one that was repeated without a trapped carrier. Counting from the valence-band top, the first cell alone gave (+1/0) at 2.33 eV.", "At the level (+1/0) the electron is localised on a single Ta (one with 5 C neighbours). Its energy is taken from the orbital that it fills, in the distorted cell with that orbital empty, since r²SCAN would spread it out, and moves with the conduction-band bottom from r²SCAN to HSE06. It isn't known whether the defect can turn negative, since no starting structure put a second electron into the first one's distortion.", "At a charge of +1, it has 4 C at 2.02 Å, where Si had 4 C at 1.88 Å. At a charge of 0 the defect has the localised electron. 74% of its orbital is on one Ta. The Ta's 5 bonds to C, of 2.02 to 3.06 Å, change by between −0.12 and +0.08 Å.", "At a charge of 0 the defect can capture a hole from the valence-band top, which frees 2.34 eV. The atoms then move, by 1.5 amu^½ Å in mass-weighted distance, and give 0.34 eV to phonons, so the emission peaks at 2.00 eV. Of that relaxation, 0.10 eV is the correction for the cell's size, mostly for the ions' polarisation beyond it. The motion and its forces are only those within the cell. By the forces that set off that motion, the phonons' mean energy is 80 meV, and so the Huang–Rhys factor is 4.2. That makes the band 0.39 eV wide at half its height in the cold, and 0.41 eV at 300 K. The two states' parabolas cross 2.9 eV up, which is the classical barrier to capture without light. Any error in HSE06's gap passes into these energies. Stiff modes rule the phonons' mean energy, so the Huang–Rhys factor is a lower bound. This isn't the light of a transition within Ta's own d or f shells, which wasn't calculated. In our tests of an earlier version of this method in GaN, emission peaks were 0.15 to 0.9 eV too low, or 4 to 26% of its gap.", "Where Ta has a partly filled d or f shell, its levels are less sure, since r²SCAN misplaces such a shell.", "HSE06 often makes so wide a gap too narrow, by a few tenths of an eV or, in the widest, by over 2 eV, so levels may lie further from one edge or both than is given, and one just inside the true gap may be missed. The edges' error also passes into the formation energies of charged states, and of those with a shallow or localised carrier.", "The chemical potentials rest on energies at 0 K in r²SCAN, by our DFT code, of the elements, the host and any competing phases, each relaxed within its symmetry and searched for lower magnetic states in small cells. Those phases were picked from lists of known and predicted crystals by earlier calculations and learned potentials' estimates, so one may have been missed. Unmeasured cells that seem to be only the host with a little of the guest weren't counted.", "The formation energy depends only on the difference between the two chemical potentials, and other pairs may give the same."], "on HSE06": ["Our DFT code then relaxed the perfect cell and five of the defect's structures in HSE06, on the same lattice. The perfect cell's atoms hardly moved. The valence-band top and the gap of 3.14 eV are HSE06's by our DFT code for the crystal's own cell, whose atoms were relaxed likewise, but on a k-mesh and with its symmetry kept. That hardly changed the gap.", "At each structure's end our DFT code searched for a lower electronic state, with the net spin free. The atoms were held in that search, so it can miss a state that is lower only once they have moved. For the states that count it found none more than 0.03 eV lower.", "With r²SCAN, VASP also relaxed the states that are stable or nearly so in a larger supercell, of 184 atoms whose images lie 13.0 Å apart, and corrected them likewise. That changed their energies by −0.06 eV at +1 and −0.04 eV at 0. HSE06 wasn't run in that cell, and its energies at those charges are given the same changes. Any other charge takes the change of the nearest one that was repeated without a trapped carrier. Where its own electron is spread and not trapped, that state takes the change of the one without it.", "As the Fermi level rises through the gap, the defect's charge goes from +1 to 0, then −1. (+1/0) lies 2.51 eV above the valence-band top and 0.63 eV below the conduction-band bottom. (0/−1) lies 3.11 eV above the valence-band top and 0.03 eV below the conduction-band bottom.", "Counting from the valence-band top, the study from r²SCAN's energies, in the same gap, has (+1/0) at 2.34 eV. That study's energy at a charge of 0 isn't plain r²SCAN's, whose self-interaction tends to spread a carrier. The trapped electron's energy is taken from its orbital, as calculated in the same structure without that carrier.", "At a charge of +1, it has 4 C at 2.02 Å, where Si had 4 C at 1.88 Å. At a charge of 0, with one unpaired electron and 58% of the atoms' spin on one Ta, it has 4 C at 2.02 to 2.12 Å, where Si had 4 C at 1.88 Å. At a charge of −1, with two unpaired electrons and 51% of the atoms' spin on one Ta, it has 4 C at 2.06 to 2.21 Å, where Si had 4 C at 1.88 Å, and lies 0.3 Å off the site.", "The defect's own relaxation in HSE06 gained 0.00 eV at +1, 0.00 eV at 0 and 0.01 eV at −1. With self-interaction taken out, the study in r²SCAN traps an electron 0.80 eV from the conduction-band bottom, at a charge of 0. Methods can differ by half an eV or more on such a carrier, even on one structure.", "At a charge of 0 the defect can capture a hole from the valence-band top, which frees 2.51 eV. The atoms then move, by 1.7 amu^½ Å in mass-weighted distance, and give 0.40 eV to phonons, so the emission peaks at 2.11 eV. Of that relaxation, 0.11 eV is the correction for the cell's size, mostly for the ions' polarisation beyond it. The motion and its forces are only those within the cell. By the forces that set off that motion, the phonons' mean energy is 83 meV, and so the Huang–Rhys factor is 4.8. That makes the band 0.43 eV wide at half its height in the cold, and 0.45 eV at 300 K. The two states' parabolas cross 2.8 eV up, which is the classical barrier to capture without light. Any error in HSE06's gap passes into these energies. Stiff modes rule the phonons' mean energy, so the Huang–Rhys factor is a lower bound. This isn't the light of a transition within Ta's own d or f shells, which wasn't calculated. This hybrid's light, as it's calculated here, wasn't checked against measurement.", "Where Ta has a partly filled d or f shell, its levels are less sure, since its starting structures and spins come from semilocal functionals, and a hybrid too can misplace such a shell.", "These further numbers aren't settled. A state at a charge of −2 isn't counted, since a carrier is held only weakly or loosely, and a distortion that wasn't calculated might trap it. If it is counted, then by HSE06's own states, at +1, 0, −1 and −2, the uncounted state at a charge of −2 misses being stable by 0.55 eV.", "No starting structure put a second electron into the first one's distortion, so a state with two may lie lower than any here, which would deepen its level or add one.", "The level (0/−1) lies so near the conduction-band bottom that the charge −1 may not be stable. HSE06 often makes so wide a gap too narrow, by a few tenths of an eV or, in the widest, by over 2 eV, so levels may lie further from one edge or both than is given, and one just inside the true gap may be missed."], "on DD-RSH-CAM": ["Our DFT code then relaxed the perfect cell and five of the defect's structures in DD-RSH-CAM, on the same lattice. The perfect cell's atoms hardly moved. The valence-band top and the gap of 3.34 eV are DD-RSH-CAM's by our DFT code for the crystal's own cell, whose atoms were relaxed likewise, but on a k-mesh and with its symmetry kept. That hardly changed the gap. DD-RSH-CAM's share of exact exchange falls from 100% at short range to 15% at long range, which is the inverse of the crystal's electronic permittivity, and is half way between at 0.3 Å.", "At each structure's end our DFT code searched for a lower electronic state, with the net spin free. The atoms were held in that search, so it can miss a state that is lower only once they have moved. For the states that count it found none more than 0.03 eV lower.", "With r²SCAN, VASP also relaxed the states that are stable or nearly so in a larger supercell, of 184 atoms whose images lie 13.0 Å apart, and corrected them likewise. That changed their energies by −0.06 eV at +1 and −0.04 eV at 0. DD-RSH-CAM wasn't run in that cell, and its energies at those charges are given the same changes. Any other charge takes the change of the nearest one that was repeated without a trapped carrier. Where its own electron is spread and not trapped, that state takes the change of the one without it.", "As the Fermi level rises through the gap, the defect's charge goes from +1 to 0, then −1. (+1/0) lies 2.63 eV above the valence-band top and 0.71 eV below the conduction-band bottom. (0/−1) lies 3.21 eV above the valence-band top and 0.13 eV below the conduction-band bottom.", "Counting from the valence-band top, the study from r²SCAN's energies, in HSE06's gap of 3.1 eV, has (+1/0) at 2.34 eV. That puts (+1/0) 0.80 eV below HSE06's conduction-band bottom. That study's energy at a charge of 0 isn't plain r²SCAN's, whose self-interaction tends to spread a carrier. The trapped electron's energy is taken from its orbital, as calculated in the same structure without that carrier.", "At a charge of +1, it has 4 C at 2.02 Å, where Si had 4 C at 1.88 Å. At a charge of 0, with one unpaired electron and 58% of the atoms' spin on one Ta, it has 4 C at 2.03 to 2.12 Å, where Si had 4 C at 1.88 Å. At a charge of −1, with two unpaired electrons and 51% of the atoms' spin on one Ta, it has 4 C at 2.06 to 2.20 Å, where Si had 4 C at 1.88 Å, and lies 0.3 Å off the site.", "The defect's own relaxation in DD-RSH-CAM gained 0.00 eV at +1, 0.00 eV at 0 and 0.01 eV at −1. With self-interaction taken out, the study in r²SCAN traps an electron 0.80 eV from the conduction-band bottom, at a charge of 0. Methods can differ by half an eV or more on such a carrier, even on one structure.", "At a charge of 0 the defect can capture a hole from the valence-band top, which frees 2.63 eV. The atoms then move, by 1.7 amu^½ Å in mass-weighted distance, and give 0.39 eV to phonons, so the emission peaks at 2.24 eV. Of that relaxation, 0.11 eV is the correction for the cell's size, mostly for the ions' polarisation beyond it. The motion and its forces are only those within the cell. By the forces that set off that motion, the phonons' mean energy is 83 meV, and so the Huang–Rhys factor is 4.7. That makes the band 0.42 eV wide at half its height in the cold, and 0.44 eV at 300 K. The two states' parabolas cross 3.2 eV up, which is the classical barrier to capture without light. Any error in DD-RSH-CAM's gap passes into these energies. Stiff modes rule the phonons' mean energy, so the Huang–Rhys factor is a lower bound. This isn't the light of a transition within Ta's own d or f shells, which wasn't calculated. This hybrid's light, as it's calculated here, wasn't checked against measurement.", "Where Ta has a partly filled d or f shell, its levels are less sure, since its starting structures and spins come from semilocal functionals, and a hybrid too can misplace such a shell.", "These further numbers aren't settled. A state at a charge of −2 isn't counted, since a carrier is held only weakly or loosely, and a distortion that wasn't calculated might trap it. If it is counted, then by DD-RSH-CAM's own states, at +1, 0, −1 and −2, the uncounted state at a charge of −2 misses being stable by 0.44 eV. The energy of so spread an electron depends on the cell. At its one k-point, the perfect crystal's lowest empty level lies 0.41 eV above the conduction-band bottom, and the electron gains up to 0.27 eV by exchange with itself.", "No starting structure put a second electron into the first one's distortion, so a state with two may lie lower than any here, which would deepen its level or add one."]}, "run_times": ["HSE06 single point, with a search for lower states, in our DFT code (96 atoms): 147 s on 8 vCPUs (AMD EPYC).", "HSE06 relaxation, with a search for lower states, in our DFT code, 6 runs (96 atoms): 65 to 569 s each on 8 vCPUs (AMD EPYC).", "HSE06 band edges of the host in our DFT code, 2 runs (8 atoms): 6 to 9 s each on 16 vCPUs (AMD EPYC).", "HSE06 relaxation of the host's own cell in our DFT code (8 atoms): 11 s on 8 vCPUs (AMD EPYC).", "DD-RSH-CAM single point, with a search for lower states, in our DFT code (96 atoms): 237 s on 8 vCPUs (AMD EPYC).", "DD-RSH-CAM relaxation, with a search for lower states, in our DFT code, 6 runs (96 atoms): 75 to 713 s each on 8 vCPUs (AMD EPYC).", "DD-RSH-CAM band edges of the host in our DFT code, 2 runs (8 atoms): 7 to 9 s each on 16 vCPUs (AMD EPYC).", "DD-RSH-CAM relaxation of the host's own cell in our DFT code (8 atoms): 19 s on 8 vCPUs (AMD EPYC).", "HSE06 single point, with a search for lower states, in our DFT code (96 atoms): 16 s on one H200.", "DD-RSH-CAM single point, with a search for lower states, in our DFT code (96 atoms): 16 s on one H100.", "HSE06 single point of a reference in our DFT code, 2 runs (1 to 2 atoms): 7 to 18 s each on 8 vCPUs (AMD EPYC).", "r²SCAN single point, with a search for lower states, in our DFT code, 3 runs (96 atoms): 35 to 39 s each on 8 vCPUs (AMD EPYC).", "r²SCAN single point of a reference in our DFT code, 2 runs (1 to 2 atoms): 2 to 4 s each on 8 vCPUs (AMD EPYC)."]}